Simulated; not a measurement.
{"formula": "Cu2SiS3", "space_group": "Cmc2_1", "property": "point defect", "of": {"defect": "Si on Cu's site"}, "method": {"name": "HSE06 supercell at one k-point, with the atoms relaxed from where r²SCAN left them after a search in PBEsol, and corrected for its size, with r²SCAN's changes of energy in a larger supercell of 144 atoms", "program": "VASP 6.6.1, with our DFT code for the band gap and the permittivities, and pydefect 0.10.1 for the correction", "known_error": "This sort of defect wasn't checked systematically, but donors' levels deeper than 0.1 eV were 0.3 eV from measured ones on average, and anion vacancies' 0.5 eV; those tests had no larger supercell and no relaxation in the hybrid."}, "notes": ["Charges from +3 to −1 were calculated, in a supercell of 72 atoms whose images lie 10.9 Å apart. There, at one mean-value k-point, away from Γ, VASP relaxed 29 defect structures with PBEsol, and then, with r²SCAN, the best at each charge that the defect held. A relaxation stops, often at its first step in the second functional, once it is predicted to gain under 4 meV more in the first or 8 meV in the second, and that gain is counted. One that runs out of steps may have up to 50 meV left. The size correction (after Kumagai and Oba) uses a static permittivity of 9.0 to 10.6 by axis.", "Only the nearest neighbours are listed, so longer bonds may be left out.", "The remaining notes are on the crystal's structure and ground state.", "r²SCAN puts Cu's and Ag's filled d levels too high, so such a compound's gap is typically 0.6 to 1.1 eV too narrow, and can close."], "caution": "Some of these results are doubtful; see the notes after them.", "values": {"host_band_gap_eV": 2.46, "stable_charges": [3, 1, -1], "transition_levels": [{"charges": "+3/+1", "above_valence_band_eV": 0.18, "below_conduction_band_eV": 2.28}, {"charges": "+1/-1", "above_valence_band_eV": 1.47, "below_conduction_band_eV": 0.99}]}, "structure": {"cell": {"a": 10.912, "b": 6.351, "c": 6.043}, "sites": [["Cu", "8b", 0.1614, 0.1638, 0], ["Si", "4a", 0, 0.3309, 0.471], ["S", "4a", 0, 0.3448, 0.8429], ["S", "8b", 0.1616, 0.177, 0.375]], "relaxed_in": "r²SCAN", "starting_structure": "a calculated one from the Materials Project"}, "ground_state": {"method": "r²SCAN", "program": "our DFT code", "energy_above_hull_meV_per_atom": 8, "magnetic_order": "none"}, "notes_on_the_results": {"notes": ["VASP then relaxed the perfect cell and five of the defect's structures in HSE06, on the same lattice. The perfect cell's atoms moved by up to 0.03 Å, which gained 0.14 eV, and the defect's structures were given the same moves beforehand. The valence-band top is the perfect cell's highest level, moved by r²SCAN's step from its k-point to the true top. The gap of 2.46 eV is HSE06's by our DFT code on r²SCAN's structure, plus the 0.07 eV by which relaxing widened it at the cell's k-point.", "With r²SCAN, VASP also relaxed the states that are stable or nearly so in a larger supercell, of 144 atoms whose images lie 14.0 Å apart, and corrected them likewise. That changed their energies by −0.14 eV at +3, 0.00 eV at +2, +0.05 eV at +1, +0.01 eV at 0 and +0.08 eV at −1. HSE06 wasn't run in that cell, and its energies at those charges are given the same changes.", "As the Fermi level rises through the gap, the defect's charge goes from +3 to +1, then −1. (+3/+1) lies 0.18 eV above the valence-band top and 2.28 eV below the conduction-band bottom. It takes more than one electron at once (negative U), and there the charge +2 lies 0.14 eV higher. (+1/−1) lies 1.47 eV above the valence-band top and 0.99 eV below the conduction-band bottom. It takes more than one electron at once (negative U), and there the charge 0 lies 0.14 eV higher.", "Counting from the valence-band top, the study from r²SCAN's energies, in HSE06's gap of 2.39 eV on r²SCAN's structure, has (+3/+1) at 0.29 eV; (+1/−1) at 1.55 eV.", "At a charge of +3, it has 4 S at 2.16 to 2.22 Å, where Cu had 4 S at 2.28 to 2.32 Å. At a charge of +1, it has 3 S at 2.26 to 2.40 Å and 1 Cu at 2.59 Å, where Cu had 4 S at 2.28 to 2.32 Å (of which 1 S is now 3.83 Å away), and lies 1.5 Å off the site. At a charge of −1, it has 4 S at 2.26 to 2.61 Å, where Cu had 4 S at 2.28 to 2.32 Å, and lies 0.9 Å off the site, and one Si atom has moved 1.0 Å off its site.", "The defect's own relaxation in HSE06 gained 0.05 eV at +3, 0.04 eV at +2, 0.03 eV at +1, 0.03 eV at 0 and 0.04 eV at −1.", "The following capture's numbers are only for information, and aren't settled, since one of its two states isn't counted as stable. At a charge of −1 the defect can capture a hole from the valence-band top, which frees 1.33 eV. The atoms then move, by 12.5 amu^½ Å in mass-weighted distance, and give 0.73 eV to phonons, so the emission peaks at 0.60 eV. Of that relaxation, 0.04 eV is the correction for the cell's size, mostly for the ions' polarisation beyond it. The motion and its forces are only those within the cell. By the forces that set off that motion, the phonons' mean energy is 30 meV, and so the Huang–Rhys factor is 24. That makes the band 0.35 eV wide at half its height in the cold, and 0.48 eV at 300 K. The two states' parabolas cross 0.12 eV up, which is the classical barrier to capture without light. Any error in HSE06's gap passes into these energies. This capture is at the level (0/−1), 1.33 eV above the valence-band top and 1.13 eV below the conduction-band bottom. That isn't among the levels above, since the state at a charge of 0 misses being stable by 0.14 eV where it comes nearest. In that state, with one unpaired electron and 61% of the atoms' spin on three Si and two S, it has 3 S at 2.29 to 2.37 Å, 1 Si at 2.45 Å and 1 Cu at 2.69 Å, where Cu had 4 S at 2.28 to 2.32 Å (of which 1 S is now 3.86 Å away), and lies 1.6 Å off the site.", "That near the valence-band top, and at so high a charge, (+3/+1) may not lie in the gap at all, given the error of the correction for the cell's size.", "HSE06 often makes so wide a gap too narrow, by a few tenths of an eV or, in the widest, by over 2 eV, so levels may lie further from one edge or both than is given, and one just inside the true gap may be missed.", "Another form of this crystal is 2 meV per atom lower, so this one may be unstable to a distortion that this supercell can't hold."]}, "run_times": {"this_property": ["Our DFT code, r²SCAN single point (12 atoms, 48 k-points): 7 s on 4 vCPUs (AMD EPYC).", "Our DFT code, HSE06 single point with band energies (12 atoms, 60 k-points, bands at 7 k-points): 1.8 min on 16 vCPUs (AMD EPYC).", "Our DFT code, r²SCAN single point with band energies (12 atoms, 90 k-points, bands at 4 k-points): 15 s on 4 vCPUs (AMD EPYC).", "Our DFT code, r²SCAN DFPT Γ-point phonons, permittivity and Born charges with their ground state (12 atoms, 72 k-points, further k-points of its own for the field's response): 42 s on 16 vCPUs (AMD EPYC).", "pydefect, finite-size charge corrections, 37 runs: 2 to 3 s each on 4 vCPUs, summing to 89 s.", "Its runs, timed or not, include those on the perfect crystal, and the semilocal search for the defect's structures."]}}